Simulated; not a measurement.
{"series": "AlN with n Ca on cation sites and n Si on cation sites, in a cell of 48 formula units, as a film at -1% strain", "what_changes": "the number n", "about": "These values are gathered from the members' own records, and the series may have further members that aren't given here. A pair of members is compared in the methods that have both. The methods disagree on it if two put it in opposite orders, each by more than any stated margin, and it's otherwise too close to tell if one is within that margin. Signs are counted likewise. A percentage is null where the mean size is within the margin. Agreement between methods doesn't show that they're right.", "quantities": [{"quantity": "the wurtzite phase's gap, in eV", "methods_and_checks": ["DFT, from structures that the learned potential PET-MAD proposed. Each semilocal functional has its own relaxations, and any other method is a single point on those of r²SCAN+rVV10. A film is a bulk cell, strained from its own composition's stress-free wurtzite phase. The gap counts a defect's level. The nearest checks against measurements follow. The HSE06 gap, against AlScN, AlBN, AlYN and ZnMgO films: 12% off on 13 values (mark 10%); the changes are 39% off; 7 of 8 go the right way. This missed our marks."], "members": [{"member": "n = 0 (Al48N48)", "r²SCAN+rVV10": 5.11, "r²SCAN": 5.12, "PBEsol": 4.32, "LDA": 4.63, "HSE06": 5.85, "G₀W₀@r²SCAN": 6.65}, {"member": "n = 4 (Al40Ca4Si4N48)", "r²SCAN+rVV10": 3.68, "r²SCAN": 3.68, "PBEsol": 3.03, "LDA": 3.26, "HSE06": 4.47}, {"member": "n = 8 (Al32Ca8Si8N48)", "r²SCAN+rVV10": 2.99, "r²SCAN": 3.0, "PBEsol": 2.43, "LDA": 2.64, "HSE06": 3.75}], "agreement": {"margin": 0.03, "all methods": {"on_each_member's_sign": {"agree": 3, "disagree": 0}, "on_each_pair's_order": {"agree": 3, "disagree": 0}}, "r²SCAN against r²SCAN+rVV10": {"on_each_member's_sign": {"agree": 3, "disagree": 0}, "on_each_pair's_order": {"agree": 3, "disagree": 0}, "mean_difference": 0.00667, "mean_absolute_difference_as_percent_of_the_mean_size": 0.2, "mean_absolute_difference_in_changes_between_members_as_percent_of_their_mean_size": 0.5}, "PBEsol against r²SCAN+rVV10": {"on_each_member's_sign": {"agree": 3, "disagree": 0}, "on_each_pair's_order": {"agree": 3, "disagree": 0}, "mean_difference": -0.667, "mean_absolute_difference_as_percent_of_the_mean_size": 17.0, "mean_absolute_difference_in_changes_between_members_as_percent_of_their_mean_size": 10.8}, "LDA against r²SCAN+rVV10": {"on_each_member's_sign": {"agree": 3, "disagree": 0}, "on_each_pair's_order": {"agree": 3, "disagree": 0}, "mean_difference": -0.417, "mean_absolute_difference_as_percent_of_the_mean_size": 10.6, "mean_absolute_difference_in_changes_between_members_as_percent_of_their_mean_size": 6.1}, "HSE06 against r²SCAN+rVV10": {"on_each_member's_sign": {"agree": 3, "disagree": 0}, "on_each_pair's_order": {"agree": 3, "disagree": 0}, "mean_difference": 0.763, "mean_absolute_difference_as_percent_of_the_mean_size": 19.4, "mean_absolute_difference_in_changes_between_members_as_percent_of_their_mean_size": 2.4}}}, {"quantity": "the barrier to uniform reversal by the layered hexagonal structure, in meV per formula unit", "methods_and_checks": ["DFT, from structures that the learned potential PET-MAD proposed. Each semilocal functional has its own relaxations, and any other method is a single point on those of r²SCAN+rVV10. A film is a bulk cell, strained from its own composition's stress-free wurtzite phase. A barrier is its top over the starting state, so it leaves out the larger climb from any lower structure on the way. Barriers have no measured values. The nearest checks against measurements follow, for r²SCAN+rVV10. The steepest slope of a uniform reversal's energy against its polarisation, in stress-free cells, against alloy films' coercive fields: 4.0 times as large on 9 values (mark 50%). This missed our marks. In clamped AlScN it's 6 times. Films switch by nuclei and moving walls. That slope's relative changes, against those of coercive fields: the changes are 39% off; 12 of 14 go the right way. This met our marks."], "members": [{"member": "n = 0 (Al48N48)", "r²SCAN+rVV10": 519.0, "r²SCAN": 522.8, "PBEsol": 478.8, "LDA": 490.9, "HSE06": 514.1, "RPA@r²SCAN": 517.4}, {"member": "n = 4 (Al40Ca4Si4N48)", "r²SCAN+rVV10": 547.1, "r²SCAN": 549.8, "PBEsol": 498.3, "LDA": 508.9, "HSE06": 543.0}, {"member": "n = 8 (Al32Ca8Si8N48)", "r²SCAN+rVV10": 536.9, "r²SCAN": 532.7, "PBEsol": 497.3, "LDA": 509.5, "HSE06": 535.0}], "agreement": {"margin": 2.0, "all methods": {"on_each_member's_sign": {"agree": 3, "disagree": 0}, "on_each_pair's_order": {"agree": 2, "disagree": 0, "too_close_to_tell": 1}}, "r²SCAN against r²SCAN+rVV10": {"on_each_member's_sign": {"agree": 3, "disagree": 0}, "on_each_pair's_order": {"agree": 3, "disagree": 0}, "mean_difference": 0.767, "mean_absolute_difference_as_percent_of_the_mean_size": 0.7, "mean_absolute_difference_in_changes_between_members_as_percent_of_their_mean_size": 28.5}, "PBEsol against r²SCAN+rVV10": {"on_each_member's_sign": {"agree": 3, "disagree": 0}, "on_each_pair's_order": {"agree": 2, "disagree": 0, "too_close_to_tell": 1}, "mean_difference": -42.9, "mean_absolute_difference_as_percent_of_the_mean_size": 8.0, "mean_absolute_difference_in_changes_between_members_as_percent_of_their_mean_size": 32.7}, "LDA against r²SCAN+rVV10": {"on_each_member's_sign": {"agree": 3, "disagree": 0}, "on_each_pair's_order": {"agree": 2, "disagree": 0, "too_close_to_tell": 1}, "mean_difference": -31.2, "mean_absolute_difference_as_percent_of_the_mean_size": 5.8, "mean_absolute_difference_in_changes_between_members_as_percent_of_their_mean_size": 38.4}, "HSE06 against r²SCAN+rVV10": {"on_each_member's_sign": {"agree": 3, "disagree": 0}, "on_each_pair's_order": {"agree": 3, "disagree": 0}, "mean_difference": -3.63, "mean_absolute_difference_as_percent_of_the_mean_size": 0.7, "mean_absolute_difference_in_changes_between_members_as_percent_of_their_mean_size": 10.7}}}, {"quantity": "the barrier on the lowest free path found, in meV per formula unit", "methods_and_checks": ["DFT, from structures that the learned potential PET-MAD proposed. Each semilocal functional has its own relaxations, and any other method is a single point on those of r²SCAN+rVV10. A film is a bulk cell, strained from its own composition's stress-free wurtzite phase. A barrier is its top over the starting state, so it leaves out the larger climb from any lower structure on the way. On a free path the rows of atoms needn't reverse in step, so its barrier depends on the cell's size. The main method is r²SCAN+rVV10. The other methods have only the saddle that is highest in the main one. Barriers have no measured values. The nearest checks against measurements follow, for r²SCAN+rVV10. The steepest slope of a uniform reversal's energy against its polarisation, in stress-free cells, against alloy films' coercive fields: 4.0 times as large on 9 values (mark 50%). This missed our marks. In clamped AlScN it's 6 times. Films switch by nuclei and moving walls. That slope's relative changes, against those of coercive fields: the changes are 39% off; 12 of 14 go the right way. This met our marks."], "members": [{"member": "n = 0 (Al48N48)", "r²SCAN+rVV10": 101.4, "r²SCAN": 97.4, "PBEsol": 99.2, "LDA": 103.2, "HSE06": 98.3}, {"member": "n = 4 (Al40Ca4Si4N48)", "r²SCAN+rVV10": 83.4, "r²SCAN": 80.1, "PBEsol": 79.5, "LDA": 82.6, "HSE06": 79.6}, {"member": "n = 8 (Al32Ca8Si8N48)", "r²SCAN+rVV10": 70.9, "r²SCAN": 68.6, "PBEsol": 68.2, "LDA": 70.0, "HSE06": 68.5}], "agreement": {"margin": 2.0, "all methods": {"on_each_member's_sign": {"agree": 3, "disagree": 0}, "on_each_pair's_order": {"agree": 3, "disagree": 0}}, "r²SCAN against r²SCAN+rVV10": {"on_each_member's_sign": {"agree": 3, "disagree": 0}, "on_each_pair's_order": {"agree": 3, "disagree": 0}, "mean_difference": -3.2, "mean_absolute_difference_as_percent_of_the_mean_size": 3.8, "mean_absolute_difference_in_changes_between_members_as_percent_of_their_mean_size": 5.6}, "PBEsol against r²SCAN+rVV10": {"on_each_member's_sign": {"agree": 3, "disagree": 0}, "on_each_pair's_order": {"agree": 3, "disagree": 0}, "mean_difference": -2.93, "mean_absolute_difference_as_percent_of_the_mean_size": 3.4, "mean_absolute_difference_in_changes_between_members_as_percent_of_their_mean_size": 5.6}, "LDA against r²SCAN+rVV10": {"on_each_member's_sign": {"agree": 3, "disagree": 0}, "on_each_pair's_order": {"agree": 3, "disagree": 0}, "mean_difference": 0.0333, "mean_absolute_difference_as_percent_of_the_mean_size": 1.4, "mean_absolute_difference_in_changes_between_members_as_percent_of_their_mean_size": 8.9}, "HSE06 against r²SCAN+rVV10": {"on_each_member's_sign": {"agree": 3, "disagree": 0}, "on_each_pair's_order": {"agree": 3, "disagree": 0}, "mean_difference": -3.1, "mean_absolute_difference_as_percent_of_the_mean_size": 3.6, "mean_absolute_difference_in_changes_between_members_as_percent_of_their_mean_size": 4.6}}}, {"quantity": "the polarisation that reverses by the layered hexagonal structure, in μC/cm²", "methods_and_checks": ["DFT, from structures that the learned potential PET-MAD proposed. Each semilocal functional has its own relaxations, and any other method is a single point on those of r²SCAN+rVV10. A film is a bulk cell, strained from its own composition's stress-free wurtzite phase. The nearest checks against measurements follow, for r²SCAN+rVV10. The polarisation, against the remanent one of AlScN, AlBN, AlYN, AlGdN, GaScN and ZnMgO films: 7% off on 15 values (mark 10%); the changes are 37% off; 6 of 6 go the right way. This met our marks."], "members": [{"member": "n = 0 (Al48N48)", "r²SCAN+rVV10": 139.8, "r²SCAN": 139.5, "PBEsol": 138.8, "LDA": 141.1}, {"member": "n = 4 (Al40Ca4Si4N48)", "r²SCAN+rVV10": 137.5, "r²SCAN": 137.1, "PBEsol": 136.5, "LDA": 138.8}, {"member": "n = 8 (Al32Ca8Si8N48)", "r²SCAN+rVV10": 132.1, "r²SCAN": 131.5, "PBEsol": 131.3, "LDA": 133.5}], "agreement": {"margin": 0.3, "all methods": {"on_each_member's_sign": {"agree": 3, "disagree": 0}, "on_each_pair's_order": {"agree": 3, "disagree": 0}}, "r²SCAN against r²SCAN+rVV10": {"on_each_member's_sign": {"agree": 3, "disagree": 0}, "on_each_pair's_order": {"agree": 3, "disagree": 0}, "mean_difference": -0.433, "mean_absolute_difference_as_percent_of_the_mean_size": 0.3, "mean_absolute_difference_in_changes_between_members_as_percent_of_their_mean_size": 3.9}, "PBEsol against r²SCAN+rVV10": {"on_each_member's_sign": {"agree": 3, "disagree": 0}, "on_each_pair's_order": {"agree": 3, "disagree": 0}, "mean_difference": -0.933, "mean_absolute_difference_as_percent_of_the_mean_size": 0.7, "mean_absolute_difference_in_changes_between_members_as_percent_of_their_mean_size": 2.6}, "LDA against r²SCAN+rVV10": {"on_each_member's_sign": {"agree": 3, "disagree": 0}, "on_each_pair's_order": {"agree": 3, "disagree": 0}, "mean_difference": 1.33, "mean_absolute_difference_as_percent_of_the_mean_size": 1.0, "mean_absolute_difference_in_changes_between_members_as_percent_of_their_mean_size": 1.3}}}]}